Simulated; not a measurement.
{"formula": "C15H11BF2N2", "space_group": "C2/c", "property": "orbital make-up of the electronic states", "method": {"name": "r²SCAN+rVV10, with Löwdin's projections of the states", "program": "our DFT code", "known_error": "In our tests on 61 crystals, our DFT code and VASP agreed within 0.05 eV on a centre and 1 point on a share nine times in ten, but another choice of orbitals often changes a share by 10 to 60% of itself, and typically moves a centre by 0.1 eV, or by 0.3 for an early metal's d and 0.7 for a metal's p."}, "notes": ["Our DFT code projects the states on free atoms' orbitals, made orthogonal by Löwdin's method, and our own script averages over energy, so counts and shares are approximate.", "A shell's centre is the mean energy of the middle 80% of its filled states, over all its element's atoms, and its marks are the means around their 10% and 90% points. Its count includes its share of the bonds, so a formally empty shell has one too.", "What a shell has below the lowest energy that is counted, as in the 2s bands of N, O and F, is left out, so its count can be short.", "Energies are from the valence-band top, and states are counted down to −12 eV. A shell may have gaps between its marks, so its centre is a mean and needn't be a level. Weight in a distant band can pull a mark far out, and the centre too.", "The shares of the highest filled and the lowest empty state are means over any states that are degenerate with them. Those within 0.3 eV can differ, since a flatter band nearby can outweigh that state.", "The rest of the states lies in shells that aren't named, such as most elements' outer s, or in no orbital, as between the atoms."], "caution": "The crystal's structure or ground state is in some doubt; see the notes after the results.", "structure": {"cell": {"a": 6.16, "b": 20.324, "c": 9.887, "beta": 102.11}, "sites": [["C", "4e", 0, 0.0184, 0.25], ["C", "4e", 0, 0.1558, 0.25], ["C", "4e", 0, 0.9458, 0.25], ["C", "8f", 0.0226, 0.3796, 0.4389], ["C", "8f", 0.1046, 0.4341, 0.1103], ["C", "8f", 0.1092, 0.3243, 0.1062], ["C", "8f", 0.1598, 0.0533, 0.1974], ["C", "8f", 0.1595, 0.1217, 0.1971], ["C", "8f", 0.1888, 0.0888, 0.8153], ["H", "4e", 0, 0.209, 0.25], ["H", "8f", 0.0614, 0.4854, 0.0975], ["H", "8f", 0.0701, 0.2731, 0.0848], ["H", "8f", 0.1896, 0.3783, 0.5002], ["H", "8f", 0.2847, 0.1482, 0.1565], ["H", "8f", 0.2815, 0.0265, 0.1545], ["B", "4e", 0, 0.7971, 0.25], ["N", "8f", 0.192, 0.157, 0.8198], ["F", "8f", 0.0687, 0.2425, 0.6519]], "relaxed_in": "r²SCAN+rVV10", "starting_structure": "a measured one from the Crystallography Open Database"}, "values": {"filled_shells": {"C 2p": {"electrons_per_atom": 2.8, "centre_eV": -4.82, "lower_mark_eV": -9.5, "upper_mark_eV": -1.0}, "H 1s": {"electrons_per_atom": 0.7, "centre_eV": -6.24, "lower_mark_eV": -10.0, "upper_mark_eV": -3.4}, "B 2p": {"electrons_per_atom": 1.1, "centre_eV": -6.79, "lower_mark_eV": -9.6, "upper_mark_eV": -4.6}, "N 2p": {"electrons_per_atom": 3.5, "centre_eV": -5.54, "lower_mark_eV": -10.0, "upper_mark_eV": -1.2}, "F 2p": {"electrons_per_atom": 5.5, "centre_eV": -4.59, "lower_mark_eV": -7.2, "upper_mark_eV": -3.1}}, "shares_within_0.3_eV_of_the_valence_band_top_percent": {"C 2p": 95, "N 2p": 3, "the rest": 1}, "shares_within_0.3_eV_of_the_conduction_band_bottom_percent": {"C 2p": 87, "N 2p": 9, "F 2p": 1, "the rest": 2}, "shares_of_the_highest_filled_state_percent": {"C 2p": 98, "N 2p": 1, "the rest": 1}, "shares_of_the_lowest_empty_state_percent": {"C 2p": 84, "N 2p": 12, "F 2p": 1, "B 2p": 1, "the rest": 2}}, "ground_state": {"method": "r²SCAN+rVV10", "program": "our DFT code", "energy_above_hull_meV_per_atom": 201, "magnetic_order": "none"}, "notes_on_the_results": {"notes": ["The remaining notes are on the crystal's structure and ground state.", "In our tests on crystals of molecules, so narrow a gap in r²SCAN+rVV10 was typically 25 to 40% narrower than HSE06's, which may itself be too narrow."]}, "run_times": {"this_property": ["Our DFT code, r²SCAN+rVV10 single point with density of states (62 atoms, 75 k-points, 600-point k-mesh for the density of states): 93 s on 16 vCPUs (AMD EPYC)."]}}